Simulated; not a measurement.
{"formula": "GaAl2SnSe6", "space_group": "C2/c", "property": "effective masses", "method": {"name": "r²SCAN+rVV10 without spin–orbit coupling or phonons, as the bare bands' conductivity masses, averaged over each edge's carriers at 300 K", "program": "The DFT code and BoltzTraP2 26.3.1", "known_error": "We have no test on magnets, whose masses depend strongly on the functional."}, "notes": ["The layers lie in the bc plane.", "A carrier's mass is the harmonic mean over directions.", "The distance to the next band is the least at one k-point, among the states within 0.1 eV of the edge.", "The masses are averaged over magnetic domains.", "The moments are held in their order, which a real crystal may have lost at 300 K. Another order, even of nearly the same energy, can halve or double a heavy mass.", "The remaining notes are on the crystal's structure and ground state.", "r²SCAN+rVV10 can choose the wrong magnetic order, or give one to a crystal that really has none."], "caution": "Some of these results are doubtful; see the notes after them.", "values": {"electron_mass_mₑ": 1.8, "electron_masses_by_direction_mₑ": {"at 12° from [10−1]": 0.97, "at 26° from [101]": 2.6, "along b": 3.6}, "electron_mass_within_layers_mₑ": 1.8, "electron_density_of_states_mass_mₑ": 2.0, "effective_density_of_conduction_states_at_300_K_per_cm3": 6.8e+19, "distance_to_the_next_conduction_band_of_its_spin_eV": 0.04, "hole_mass_mₑ": 2.8, "hole_masses_by_direction_mₑ": {"at 16° from [10−1]": 2.0, "at 22° from [101]": 2.7, "along b": 4.6}, "hole_mass_within_layers_mₑ": 2.9, "hole_density_of_states_mass_mₑ": 3.0, "effective_density_of_valence_states_at_300_K_per_cm3": 1.3e+20, "distance_to_the_next_valence_band_of_its_spin_eV": 0.01}, "structure": {"cell": {"a": 13.366, "b": 12.889, "c": 6.815, "beta": 111.76}, "sites": [["Ga", "4e", 0, 0.179, 0.25], ["Al", "8f", 0.074, 0.4117, 0.6258], ["Sn", "4e", 0, 0.9144, 0.25], ["Se", "8f", 0.1231, 0.426, 1.0088], ["Se", "8f", 0.1282, 0.2459, 0.5767], ["Se", "8f", 0.1285, 0.0674, 0.1747]], "relaxed_in": "r²SCAN+rVV10", "starting_structure": "a calculated one from the Alexandria database"}, "ground_state": {"method": "r²SCAN+rVV10", "program": "dft", "energy_above_hull_meV_per_atom": 105, "magnetic_order": "antiferromagnetic"}, "notes_on_the_results": {"notes": ["The gap of these bands, 0.15 eV, is well under HSE06's, 0.46, so their edges may be other states than the real ones, or have other shapes.", "The magnetic cell is twice as large as the crystal's primitive cell. That folds the bands, so the next band can be the same one, brought from another wavevector.", "The remaining notes are on the crystal's structure and ground state.", "A non-collinear magnetic order, of which none was calculated, is likely to be lower.", "In its magnetic order, a distortion strains the crystal by up to 0.3% and shifts atoms by up to 0.02 Å, which is averaged out in the structure that is given.", "The ground state's band edges weren't searched for again with spin–orbit coupling, so its gap with that may be too wide.", "In r²SCAN+rVV10, a gap as narrow as this crystal's is often half the real one, or less."]}, "run_times": {"this_property": ["r²SCAN+rVV10 single point with band energies, 6 runs (40 atoms, 80 k-points, spin-polarised): from 92 s (bands at 31 k-points) to 8.2 min (bands at 204 k-points) on 16 vCPUs, summing to 32 min.", "BoltzTraP2, band interpolation and Boltzmann transport (40 atoms, 8 bands, 448 irreducible k-points): 4 s on 4 vCPUs (AMD EPYC).", "Together these used 8.5 vCPU-hours."]}}